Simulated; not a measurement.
{"property": "XPS core-level shifts at a defect", "host": "zinc-blende GaP", "formula": "GaP", "space_group": "F-43m", "defect": "Hf on a site of Ga", "symbol": "Hf_Ga(+1)", "charge": 1, "series": ["Core-level shifts of the host's atoms around a guest on a site of Ga in zinc-blende GaP"], "method": "Every value is calculated by DFT, and not measured, in the plane-wave PAW program VASP 6.6.1. The cell has 216 sites, on a lattice from r²SCAN in our DFT code, with one mean-value k-point, a cutoff of 410 eV, a finer grid for the density than usual and the PAW files Ga_GW, Hf_sv_GW and P_GW. The Ga that gets a hole has Ga_d_GW instead, whose d shell is in the valence, both with the hole and without, but not in the relaxation or the table of atoms. The start is the lowest state of this charge in an earlier search of many sites, shapes and spins, in r²SCAN and HSE06. Its relaxation is in the meta-GGA r²SCAN, as a closed shell. That state's bonds, charges and core levels are used to choose at most three atoms, within 5.5 Å of the defect. On that structure, r²SCAN, the screened hybrid HSE06 and the GGA PBEsol give each one's binding energy as the difference of two total energies (ΔSCF), without and with a whole core hole. Its electron leaves the cell, the valence electrons relax, and the atoms and the other core electrons are held. The hole has no spin, and there is no spin–orbit coupling. Such an energy holds a constant of the PAW file, so only its shift is given, from a reference in the same supercell. Our own code aligns each cell with the perfect one by its far atoms' core levels, and takes out the potential of a charged defect's images, as Kumagai and Oba's point charges (Phys. Rev. B 89, 195205) in the crystal's calculated static permittivity. Bader charges are from critic2, with the smooth valence density summed in the whole density's basins, so they can differ from all-electron ones. The warm-ups start from neutral atoms' density, which in a charged cell draws a harmless warning from VASP's mixer (BRMIX).", "definitions": "A positive shift is to a higher binding energy. It's that between two peaks of one sample, with one Fermi level, in the limit of few defects. A defect that moves the Fermi level also moves all the peaks together, which isn't counted. A charged defect's own potential is counted, with no screening by free carriers or by a nearby defect of the other sign. The initial-state part is from the Kohn–Sham core level in the ground state, and the screening part is the rest, which is negative where the electrons screen the hole better than at the reference. The final state is the one that an SCF with a closed shell reached, and there are no satellites, widths or intensities. Few atoms lie beside a dilute defect, so a shift doesn't show that its peak could be seen. A small v is a vacancy.", "lab_check": "This method missed its lab check, whose mark was a mean miss of 25%. On 36 shifts of a host's atom with one or two known bonds changed, r²SCAN's mean miss was 0.63 eV, or 56% of the measured shifts' mean size (59% in HSE06 and 52% in PBEsol). Of the 34 that were measured at 0.3 eV or more, it gave 33 the right sign and 1 almost no shift, but it gave the smaller shift of Si–H in silicon the wrong sign. All are lines of O, C, Si, Ge or As, so no metal's line was checked, and none was measured at a lone defect in a bulk crystal. They are of the same bond at a surface, at an interface or in a film, where its strain, screening and charge differ. Our shift was too large in 13 of the 14 where our defect was charged (mostly O–H), and too small in 15 of the 22 where it was neutral. On 6 shifts between two forms of a guest, mostly in heavily doped or implanted samples, r²SCAN's mean miss was 2.55 eV (89%), with every sign right. Most of that miss is from two shifts in SiO₂ between forms of opposite charge, which it made about 2.5 times too large.", "known_error": "In our tests in r²SCAN, a cell about twice as large moved 35 shifts at 16 charged defects by a mean 0.02 eV (1.5% of their mean size) and at most 0.08, and 12 shifts at 6 neutral ones by a mean 0.04 eV (6%) and at most 0.15, at a deep defect in silicon. A cutoff of 600 eV with harder PAW files for the light elements moved 20 shifts by a mean 0.01 eV (0.7%). Like atoms' core levels in the perfect cells differ by up to 0.04 eV, and mostly by under 0.01, so a shift of under 0.1 eV means little. Searching 47 defects again, with three times the random moves, found a state that was over 0.1 eV lower at 5 of their 154 stable charges (3%), all in oxides.", "notes": ["Hf's own line isn't given, as this defect is the reference for Hf's other forms in this crystal.", "With one k-point, atoms that should be alike beside a deep defect in silicon can differ in their places and shifts, and the most shifted of them is the one given. This host has shown the same error.", "In our tests on a few gas molecules, the frozen core of this PAW file for P made P 2p shifts about 8% larger than all-electron ΔSCF's in PySCF."], "lines": [{"line": "P 2p", "atom": "P5", "which": "the P whose bonds the defect changes most, or one of several such, which is on or near a site of its own, 2.5 Å from the nearest part of the defect", "neighbours_in_r²SCAN": "3 Ga at 2.39 Å and 1 Hf at 2.49 Å", "Bader_charge_in_r²SCAN_e": -1.02, "against": "the line of P in the perfect crystal", "shift_eV": {"r²SCAN": 0.15, "HSE06": 0.18, "PBEsol": 0.13}, "agreement_between_methods": "The three methods agree on the sign. They span 0.05 eV, or 33% of their mean size.", "parts_in_r²SCAN_eV": {"initial_state": 0.08, "screening": 0.07}, "alignment_and_images_included_in_r²SCAN_eV": 0.24, "reference_sites_in_r²SCAN": [{"neighbours": "4 Ga at 2.36 Å", "Bader_charge_e": -0.8}]}, {"line": "Ga 2p", "atom": "Ga7", "which": "of the Ga at and around the defect, the one with the largest initial-state shift, which is on or near a site of its own, 3.9 Å from the nearest part of the defect", "neighbours_in_r²SCAN": "4 P at 2.35 to 2.39 Å", "Bader_charge_in_r²SCAN_e": 0.8, "against": "the line of Ga in the perfect crystal", "shift_eV": {"r²SCAN": 0.34, "HSE06": 0.35, "PBEsol": 0.32}, "agreement_between_methods": "The three methods agree on the sign. They span 0.03 eV, or 9% of their mean size.", "parts_in_r²SCAN_eV": {"initial_state": 0.35, "screening": -0.01}, "alignment_and_images_included_in_r²SCAN_eV": 0.23, "reference_sites_in_r²SCAN": [{"neighbours": "4 P at 2.36 Å", "Bader_charge_e": 0.8}]}, {"line": "P 2p", "atom": "P18", "which": "of the P at and around the defect, the one with the largest initial-state shift, which is on or near a site of its own, 4.5 Å from the nearest part of the defect", "neighbours_in_r²SCAN": "4 Ga at 2.36 Å", "Bader_charge_in_r²SCAN_e": -0.8, "against": "the line of P in the perfect crystal", "shift_eV": {"r²SCAN": 0.28, "HSE06": 0.28, "PBEsol": 0.26}, "agreement_between_methods": "The three methods agree on the sign. They span 0.02 eV, or 7% of their mean size.", "parts_in_r²SCAN_eV": {"initial_state": 0.28, "screening": 0.0}, "alignment_and_images_included_in_r²SCAN_eV": 0.23, "reference_sites_in_r²SCAN": [{"neighbours": "4 Ga at 2.36 Å", "Bader_charge_e": -0.8}]}], "structure_in_r²SCAN": {"shape": "One Hf lies on a 4-fold site of Ga, with 4 P at 2.48 to 2.49 Å.", "largest_force_eV_per_Å": 0.01, "nearest_and_most_shifted_atoms": {"columns": "atom, x, y and z (Å from the defect's middle), Bader charge (e), and initial-state shift (eV; Ga 2p and P 2p) from its own site in the perfect crystal, or for one of the defect's own atoms from its reference. The initial-state shifts of Ga are rough here, with the d shell frozen, which has moved them by up to 0.6 eV, or more than their size", "rows": ["Hf1 0.000 0.000 0.000 +1.85 –", "P2 1.429 -1.429 -1.444 -1.02 +0.09", "P3 -1.444 -1.429 1.429 -1.02 +0.09", "P4 1.429 1.444 1.429 -1.02 +0.09", "P5 -1.435 1.435 -1.435 -1.02 +0.08", "Ga6 2.764 -0.016 2.764 +0.80 +0.37", "Ga7 0.016 -2.764 2.764 +0.80 +0.37", "Ga8 2.764 -2.765 0.016 +0.80 +0.37", "Ga9 2.764 0.029 -2.777 +0.80 +0.36", "Ga10 2.764 2.777 -0.030 +0.80 +0.36", "Ga11 -0.030 2.777 2.764 +0.80 +0.36", "Ga12 -0.030 -2.764 -2.777 +0.80 +0.36", "Ga13 -2.777 0.029 2.764 +0.80 +0.36", "Ga14 -2.777 -2.764 -0.030 +0.80 +0.36", "Ga15 0.015 2.774 -2.774 +0.80 +0.36", "Ga16 -2.775 2.774 0.016 +0.80 +0.36", "Ga17 -2.775 -0.016 -2.775 +0.80 +0.36", "P18 1.360 -4.097 1.360 -0.80 +0.28"]}, "primitive_cell_Å": ["2.7260 -2.7260 0.0000", "-2.7260 0.0000 -2.7260", "2.7260 2.7260 0.0000"], "supercell_matrix": [[-3, -6, -3], [-3, 0, 3], [-3, 0, -3]], "nearest_image_Å": 16.4}, "run_times": ["r²SCAN relaxation in VASP, with core levels and a triplet's single point (216 atoms): 2,099 s on 16 vCPUs (AMD EPYC).", "r²SCAN relaxation of the perfect cell in VASP, with core levels (216 atoms): 505 s on 16 vCPUs (AMD EPYC).", "r²SCAN single point in VASP, and its Bader charges in critic2, 2 runs (216 atoms): 823 to 1,120 s each on 16 vCPUs (AMD EPYC).", "r²SCAN single points without a core hole and with each, in VASP, from a semilocal warm-up, 4 runs (216 atoms): 912 to 1,953 s each on 16 vCPUs (AMD EPYC, Intel Xeon).", "HSE06 single point without a core hole, in VASP, from a semilocal warm-up, 4 runs (216 atoms): 1,379 to 2,144 s each on 16 vCPUs (AMD EPYC, Intel Xeon).", "HSE06 single point with a core hole, in VASP, from a semilocal warm-up, 5 runs (216 atoms): 1,502 to 2,652 s each on 16 vCPUs (AMD EPYC, Intel Xeon).", "PBEsol single points without a core hole and with each, in VASP, from a semilocal warm-up, 4 runs (216 atoms): 366 to 808 s each on 16 vCPUs (AMD EPYC).", "PBEsol single point without a core hole, in VASP, from a semilocal warm-up (216 atoms): 176 s on 16 vCPUs (Intel Xeon)."]}